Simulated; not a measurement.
{"formula": "NbPd9Bi2", "space_group": "P4/mmm", "property": "relaxed structure and formation energy", "method": {"name": "r²SCAN", "program": "dft", "known_error": "On alloys and other crystals with few anions or none in our tests, it missed measured formation enthalpies by 0.05 eV per atom and volumes by 1.5% on average. Its competing phases and elements may have used any of our builds. Put on one zero, their energies agreed within 0.13 meV per atom in nine of ten, but about one magnetic run in fifty ended in another state."}, "notes": ["A learned potential took the relaxation's first steps, and DFT finished it. No distortion of lower symmetry was looked for, except any that an order of spins or orbitals brings, so the crystal may be unstable against one.", "The values with spin–orbit coupling rest on a further run, with no atom moved. All the others leave it out. In our tests on four compounds of Pb, formation energies lay 0.12 eV per atom below measured enthalpies on average without the coupling, and 0.03 below with it.", "The hull is built from a list of measured and predicted phases of these elements, in the same method. Most of those were relaxed by a learned potential and then loosely by DFT, which in a few left the potential's cell as it was.", "In our tests the cohesive energies of 22 transition metals missed by 0.4 eV per atom on average, and a compound carries its elements' errors in proportion.", "Without spin–orbit coupling, which lowers free atoms of Tl, Pb, Bi and Po, the cohesive energy is too high.", "The states at the Fermi level are averaged over about 0.1 eV.", "A label such as Pd1 counts that element's sites, in the structure's order.", "The formation energy is relative to bcc Nb, fcc Pd (ferromagnetic in r²SCAN, unlike the real metal; the moments lower that metal by about 10 meV per Pd atom) and rhombohedral Bi.", "Our list of phases has no other structure of this formula, so none was compared."], "values": {"formation_energy_eV_per_atom": -0.278, "energy_above_hull_meV_per_atom": 35, "cohesive_energy_eV_per_atom": 4.27, "band_gap_eV": 0.0, "states_at_fermi_level_per_eV_per_atom": 0.56, "unenhanced_sommerfeld_coefficient_mJ_per_K2_per_mol_of_atoms": 1.32, "density_g_per_cm3": 12.14, "volume_Å3_per_atom": 16.74, "magnetic_order": "none", "formation_energy_with_spin_orbit_eV_per_atom": -0.248, "band_gap_with_spin_orbit_eV": 0.0, "states_at_fermi_level_with_spin_orbit_per_eV_per_atom": 0.5, "dimensions_of_bonding": 3, "is_polar": false, "nearest_neighbours_Å": {"Nb–Pd": 2.74, "Pd–Pd": 2.74, "Pd–Bi": 2.84}, "neighbours": {"Nb": "12 Pd (8 at 2.74 and 4 at 2.83 Å) [cuboctahedron]", "Pd1": "8 Pd at 2.74 Å and 4 Nb at 2.83 Å [cuboctahedron]", "Pd2": "8 Pd (4 at 2.83 and 4 at 3.08 Å) and 4 Bi at 2.87 Å [cuboctahedron]", "Pd3": "4 Bi at 2.84 Å and 8 Pd (4 at 2.88 and 4 at 3.08 Å) [cuboctahedron]", "Pd4": "2 Nb at 2.74 Å, 8 Pd (2 at 2.74, 4 at 2.83 and 2 at 2.88 Å) and 2 Bi at 3.09 Å [cuboctahedron]", "Bi": "12 Pd (4 at 2.84, 4 at 2.87 and 4 at 3.09 Å) [cuboctahedron]"}, "shortest_distances_of_other_pairs_Å": {"Nb–Nb": 4.0, "Bi–Bi": 4.0}, "lowest_mixture_of_other_formulas": [{"formula": "Pd5Bi2", "space_group": "C2/m", "share_of_atoms": 0.583, "formation_energy_eV_per_atom": -0.256, "structure_is_from": "the Materials Project"}, {"formula": "NbPd5", "space_group": "Cmmm", "share_of_atoms": 0.25, "formation_energy_eV_per_atom": -0.357, "structure_is_from": "Alexandria"}, {"formula": "NbPd3", "space_group": "Pmmn", "share_of_atoms": 0.167, "formation_energy_eV_per_atom": -0.442, "structure_is_from": "the Materials Project"}], "energy_above_that_mixture_meV_per_atom": 35}, "structure": {"cell": {"a": 3.999, "c": 12.567}, "sites": [["Nb", "1a", 0, 0, 0], ["Pd", "1c", 0.5, 0.5, 0], ["Pd", "2e", 0, 0.5, 0.5], ["Pd", "2h", 0.5, 0.5, 0.3131], ["Pd", "4i", 0, 0.5, 0.1487], ["Bi", "2g", 0, 0, 0.3365]], "relaxed_in": "r²SCAN", "before_relaxation": {"source": "a calculated one from the Alexandria database", "space_group": "P4/mmm", "cell": {"a": 4.055, "c": 12.515}, "sites": [["Nb", "1a", 0, 0, 0], ["Pd", "1c", 0.5, 0.5, 0], ["Pd", "2e", 0, 0.5, 0.5], ["Pd", "2h", 0.5, 0.5, 0.3193], ["Pd", "4i", 0, 0.5, 0.1503], ["Bi", "2g", 0, 0, 0.3344]]}}, "notes_on_the_results": {"notes": ["No lower state came from starting with parallel or opposed spins."]}, "run_times": {"relaxation_and_ground_state": ["The learned potential PET-MAD, first guess at the structure, which DFT may not use (12 atoms): 12 s on 4 vCPUs (Intel Xeon).", "r²SCAN single point, 9 runs (12 atoms): from 10 s (200 k-points, light settings) to 25 s (486 k-points) on 4 vCPUs, summing to 2.4 min.", "r²SCAN single point, 4 runs (spin-polarised, light settings): from 12 s (24 atoms, 98 k-points) to 24 s (24 atoms, 100 k-points) on 16 vCPUs, summing to 63 s.", "r²SCAN relaxation (12 atoms, 243 k-points, 7 steps): 10 s on 16 vCPUs (AMD EPYC).", "r²SCAN single point with band energies (12 atoms, 256 k-points, bands at 130 k-points): 13 s on 16 vCPUs (Intel Xeon).", "r²SCAN single point with density of states (12 atoms, 150 k-points, 1,200-point k-mesh for the density of states): 10 s on 16 vCPUs (AMD EPYC).", "r²SCAN+SOC single point with density of states (12 atoms, 150 k-points, 1,200-point k-mesh for the density of states): 37 s on 16 vCPUs (AMD EPYC).", "Together these used 46 vCPU-minutes."]}}